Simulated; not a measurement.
{"formula": "Tl2ZnSiSe4", "space_group": "I-42m", "property": "refractive index and optical absorption", "method": {"name": "r²SCAN+rVV10 by independent particles, moved to HSE06's gap, without excitons, local fields, phonons or spin–orbit coupling", "program": "dft", "known_error": "In our tests on 54 crystals with direct gaps over 1.2 eV, it missed the refractive index measured below the gap by 3% on average, while Abbe numbers were about a quarter too high, and absorption near the edge was often only half the measured."}, "notes": ["If p, d or f levels of Tl form a band edge, spin–orbit coupling mixes them, which can brighten a weak or forbidden transition, though not one that parity forbids, and can shrink the spread between polarisations.", "The onsets share the error of HSE06's gap. In our tests on 56 compounds of Tl, Pb or Bi, HSE06 without spin–orbit coupling missed the measured gap by 0.5 eV on average, and was usually too wide.", "Coordinates of k are in the reciprocal axes of the conventional cell.", "The remaining notes are on the crystal's structure and ground state.", "Without spin–orbit coupling, a narrow gap in r²SCAN+rVV10 of a compound of Sb, Te, Hg or Tl can be too wide as well as too narrow.", "With spin–orbit coupling a gap in r²SCAN+rVV10 is usually too narrow, so it needn't be nearer the real one than the gap without."], "caution": "Some of these results are doubtful; see the notes after them.", "values": {"refractive_index_at_long_wavelengths": 2.89, "electronic_permittivity": 8.35, "refractive_index_at_589_nm": 3.4, "refractive_index_at_589_nm_by_polarisation": {"across c": 3.36, "along c": 3.48}, "birefringence_at_long_wavelengths": 0.149, "birefringence_at_589_nm": 0.112, "abbe_number": null, "onset_of_direct_absorption_at_1_per_μm_eV": 1.89, "onset_above_band_gap_eV": 0.92, "onset_of_direct_absorption_at_10_per_μm_eV": 2.44, "direct_absorption_at_589_nm_per_μm": 2.8, "efficiency_of_an_ideal_solar_cell_0.5_μm_thick_by_direct_absorption_percent": 11.8}, "structure": {"cell": {"a": 8.006, "c": 6.359}, "sites": [["Tl", "4c", 0, 0.5, 0], ["Zn", "2a", 0, 0, 0], ["Si", "2b", 0, 0, 0.5], ["Se", "8i", 0.1578, 0.1578, 0.2727]], "relaxed_in": "r²SCAN+rVV10", "starting_structure": "a calculated one, made by putting other elements into a structure from the Materials Project or the Crystallography Open Database and relaxing it with the learned potential PET-OMat"}, "ground_state": {"method": "r²SCAN+rVV10", "program": "dft", "energy_above_hull_meV_per_atom": 6, "magnetic_order": "none"}, "notes_on_the_results": {"notes": ["Every transition is moved up by 0.19 eV, which makes the least direct gap 1.02 eV, as in HSE06. The band gap in HSE06 is 0.97 eV, and without phonons nothing is absorbed between the two.", "The transition across r²SCAN+rVV10's least direct gap, at the zone-boundary point k = (1, 0, 0), is forbidden or nearly so: its Kane energy 2|p|²/m is under 0.01 eV. The first transition at that point whose mean Kane energy is 1 eV or more lies 1.06 eV higher.", "Direct absorption that is under 1 per μm, but can still matter in a thick piece, begins at the least direct gap of 1.02 eV.", "Some polarisation reaches 1 per μm at 1.80 eV, and at 2.15 eV all of them do, a spread of 0.35 eV. By axis, it is first reached at 1.80 eV across c and 2.15 eV along c.", "Up to 8 eV, the mean ε₂, smoothed by 0.1 eV, has a peak of 13 at 4.9 eV.", "Light of 589 nm lies above the direct gap, so the index there is the real part of a complex one, which we haven't tested and which can change fast with the wavelength. The mean index rises by 0.1075 from 656 to 486 nm, for an Abbe number of 22.4, which doesn't count, since the crystal absorbs at or near those wavelengths.", "Sunlight (AM1.5G) offers 50.0 mA/cm² above the band gap of 0.97 eV, of which a film 500 nm thick on a mirror, with no reflection at its front, absorbs 19.6. With only the radiative loss of a perfect absorber with that gap, a film's efficiency would be 11.8%.", "Spin–orbit coupling, which is left out, narrows the least direct gap by 0.21 eV, and may move the onsets by as much. The absorption at 589 nm could then be much stronger."]}, "run_times": {"this_property": ["HSE06 single point with band energies (8 atoms, 5×5×5 k-mesh, bands at 3 k-points): 72 s on 16 vCPUs (Intel Xeon).", "r²SCAN+rVV10 single point with independent-particle optics (8 atoms, 192 k-points, 48-point k-mesh for the optics, 91 bands, k·p interpolation between the k-points): 61 s on 4 vCPUs (Intel Xeon).", "r²SCAN+rVV10 single point with independent-particle optics (8 atoms, 192 k-points, 1 k-point for the optics, 13 empty bands): 36 s on 4 vCPUs (Intel Xeon).", "Together these used 26 vCPU-minutes."]}}